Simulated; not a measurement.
{"material": "amorphous Ti₀.₆Ca₀.₄O₁.₁₆N₀.₂₉ on GaN", "family": "amorphous insulators on GaN and silicon carbide", "design": {"channel": "GaN", "host": "Ti", "guest": "Ca", "share": 0.4, "nitrogen": 0.2}, "what": "one periodic stack of amorphous Ti₀.₆Ca₀.₄O₁.₁₆N₀.₂₉ and GaN(0001), with two interfaces", "formula": "Ca19Ga120Ti28H18N136O60", "method": "Quenched from the melt with the learned potential PET-MAD, and partly relaxed in r²SCAN with the channel's inner planes held. The barriers use this stack's line-up, HSE06 edges for the channel, and dielectric-dependent PBE0 edges for the vibrating glass. The channel is two mirrored halves, whose backs are capped with hydrogen and face each other across a gap.", "check_against_measurements": {"summary": "Barriers for holes were compared with 18 photoemission values from three groups, mostly of simple oxides on GaN. A change of insulator within one group's values was 0.63 eV off, against 1.03 eV for predicting no change, but among the metal oxides alone it was hardly better than predicting no change. Barriers for electrons failed the same check (1.6 eV off, no better than no change), and oxynitrides, the interface's own dipole and the other properties are unchecked.", "properties": {"barrier for holes": {"bar": "missed, with an error in a change of 0.63 eV, where 0.5 was allowed and predicting no change gives 1.03", "least_change_taken_as_resolved": "0.65 eV"}}, "failed": {"barrier for electrons": "an error in a change of 1.63 eV, against a bar of 0.50 and 1.60 for predicting no change"}}, "known_limit": "Against 12 measured cases on GaN and SiC, ten of this method's conduction edges were within about 0.8 eV, as often high as low. MgO's was about 3 eV too low, and that of an oxide of Al and Ti 1.5 eV too high. So a change in the barrier for electrons between insulators was no better than predicting none.", "caveats": ["By our own rule, a cell is partly crystallised if its cations' strongest Bragg peak is over half a perfect crystal's. Glassy ones have 0.15 to 0.4 of it, and some lie between.", "The hybrid's gaps of these glasses can miss those of real films by about 2 eV either way. Silica's is 9.9 eV against a measured 8.9 (Afanas'ev and Stesmans, 2000), and MgO's barriers on GaN are 2.3 eV for holes and 0.1 for electrons, against a measured 1.2 and 2.8 (Supardan and colleagues, 2019)."], "against_photoemission": "This very pair wasn't compared. In the check's TiO₂ on GaN, the insulator's conduction edge over the channel's valence edge is 0.53 eV above one group's measured value, and the barrier for holes is 0.34 eV above one group's measured value. Nitrogen moves the valence edge, and this design may miss by another amount.", "quench_ps": 13.8, "partly_crystallised": false, "strongest_bragg_peak_of_the_cations": 0.233, "barriers_ev": {"electrons": 0.908, "holes": 0.038}, "r2scan_gap_at_one_k_point_ev": 2.247, "largest_force_left_ev_angstrom": 0.339, "structure_from_learned_potential": {"lattice_angstrom": [[9.567, 5.524, 0.0], [-9.567, 5.524, 0.0], [0.0, 0.0, 47.024]], "sites_fractional": [["Ga", 0.0069, 0.5074, 0.5974], ["Ga", 0.1734, 0.8422, 0.5949], ["Ga", 0.0072, 0.0054, 0.5962], ["Ga", 0.1675, 0.3361, 0.5968], ["Ga", 0.3398, 0.6744, 0.5986], ["Ga", 0.3393, 0.1718, 0.5942], ["Ga", 0.5027, 0.5039, 0.5962], ["Ga", 0.6688, 0.838, 0.5977], ["Ga", 0.5033, 0.004, 0.5981], ["Ga", 0.6702, 0.3412, 0.5978], ["Ga", 0.8375, 0.6758, 0.5941], ["Ga", 0.8369, 0.1702, 0.5965], ["N", 0.174, 0.6734, 0.5834], ["N", 0.3415, 0.0063, 0.5819], ["N", 0.1704, 0.172, 0.5826], ["N", 0.3342, 0.5045, 0.5843], ["N", 0.5043, 0.8382, 0.5834], ["N", 0.5045, 0.3402, 0.5825], ["N", 0.6671, 0.6712, 0.5826], ["N", 0.8376, 0.0028, 0.5838], ["N", 0.6698, 0.171, 0.5843], ["N", 0.8388, 0.5072, 0.5833], ["N", 0.0075, 0.8417, 0.5815], ["N", 0.0016, 0.3376, 0.5831], ["Ga", 0.1679, 0.6672, 0.5418], ["Ga", 0.3349, 0.0006, 0.5409], ["Ga", 0.1668, 0.1673, 0.5411], ["Ga", 0.3333, 0.5009, 0.542], ["Ga", 0.5003, 0.8338, 0.5419], ["Ga", 0.5012, 0.3347, 0.5412], ["Ga", 0.6663, 0.6674, 0.5412], ["Ga", 0.8336, 1.0, 0.5417], ["Ga", 0.6665, 0.1669, 0.5422], ["Ga", 0.8342, 0.5004, 0.5417], ["Ga", 0.0014, 0.8348, 0.5406], ["Ga", 0.0001, 0.3339, 0.5416], ["N", 0.0, 0.5, 0.5278], ["N", 0.1667, 0.8333, 0.5278], ["N", 0.0, 0.0, 0.5278], ["N", 0.1667, 0.3333, 0.5278], ["N", 0.3333, 0.6667, 0.5278], ["N", 0.3333, 0.1667, 0.5278], ["N", 0.5, 0.5, 0.5278], ["N", 0.6667, 0.8333, 0.5278], ["N", 0.5, 0.0, 0.5278], ["N", 0.6667, 0.3333, 0.5278], ["N", 0.8333, 0.6667, 0.5278], ["N", 0.8333, 0.1667, 0.5278], ["Ga", 0.0, 0.5, 0.4862], ["Ga", 0.1667, 0.8333, 0.4862], ["Ga", 0.0, 0.0, 0.4862], ["Ga", 0.1667, 0.3333, 0.4862], ["Ga", 0.3333, 0.6667, 0.4862], ["Ga", 0.3333, 0.1667, 0.4862], ["Ga", 0.5, 0.5, 0.4862], ["Ga", 0.6667, 0.8333, 0.4862], ["Ga", 0.5, 0.0, 0.4862], ["Ga", 0.6667, 0.3333, 0.4862], ["Ga", 0.8333, 0.6667, 0.4862], ["Ga", 0.8333, 0.1667, 0.4862], ["N", 0.1667, 0.6667, 0.4726], ["N", 0.3333, 1.0, 0.4726], ["N", 0.1667, 0.1667, 0.4726], ["N", 0.3333, 0.5, 0.4726], ["N", 0.5, 0.8333, 0.4726], ["N", 0.5, 0.3333, 0.4726], ["N", 0.6667, 0.6667, 0.4726], ["N", 0.8333, 1.0, 0.4726], ["N", 0.6667, 0.1667, 0.4726], ["N", 0.8333, 0.5, 0.4726], ["N", 0.0, 0.8333, 0.4726], ["N", 1.0, 0.3333, 0.4726], ["Ga", 0.1667, 0.6667, 0.431], ["Ga", 0.3333, 1.0, 0.431], ["Ga", 0.1667, 0.1667, 0.431], ["Ga", 0.3333, 0.5, 0.431], ["Ga", 0.5, 0.8333, 0.431], ["Ga", 0.5, 0.3333, 0.431], ["Ga", 0.6667, 0.6667, 0.431], ["Ga", 0.8333, 1.0, 0.431], ["Ga", 0.6667, 0.1667, 0.431], ["Ga", 0.8333, 0.5, 0.431], ["Ga", 0.0, 0.8333, 0.431], ["Ga", 1.0, 0.3333, 0.431], ["N", 0.0, 0.5, 0.4174], ["N", 0.1667, 0.8333, 0.4174], ["N", 0.0, 0.0, 0.4174], ["N", 0.1667, 0.3333, 0.4174], ["N", 0.3333, 0.6667, 0.4174], ["N", 0.3333, 0.1667, 0.4174], ["N", 0.5, 0.5, 0.4174], ["N", 0.6667, 0.8333, 0.4174], ["N", 0.5, 0.0, 0.4174], ["N", 0.6667, 0.3333, 0.4174], ["N", 0.8333, 0.6667, 0.4174], ["N", 0.8333, 0.1667, 0.4174], ["Ga", 0.0, 0.5, 0.3757], ["Ga", 0.1667, 0.8333, 0.3757], ["Ga", 0.0, 0.0, 0.3757], ["Ga", 0.1667, 0.3333, 0.3757], ["Ga", 0.3333, 0.6667, 0.3757], ["Ga", 0.3333, 0.1667, 0.3757], ["Ga", 0.5, 0.5, 0.3757], ["Ga", 0.6667, 0.8333, 0.3757], ["Ga", 0.5, 0.0, 0.3757], ["Ga", 0.6667, 0.3333, 0.3757], ["Ga", 0.8333, 0.6667, 0.3757], ["Ga", 0.8333, 0.1667, 0.3757], ["N", 0.1667, 0.6667, 0.3621], ["N", 0.3333, 1.0, 0.3621], ["N", 0.1667, 0.1667, 0.3621], ["N", 0.3333, 0.5, 0.3621], ["N", 0.5, 0.8333, 0.3621], ["N", 0.5, 0.3333, 0.3621], ["N", 0.6667, 0.6667, 0.3621], ["N", 0.8333, 1.0, 0.3621], ["N", 0.6667, 0.1667, 0.3621], ["N", 0.8333, 0.5, 0.3621], ["N", 0.0, 0.8333, 0.3621], ["N", 1.0, 0.3333, 0.3621], ["H", 0.3333, 1.0, 0.3404], ["H", 0.1667, 0.1667, 0.3404], ["H", 0.3333, 0.5, 0.3404], ["H", 0.5, 0.8333, 0.3404], ["H", 0.6667, 0.6667, 0.3404], ["H", 0.6667, 0.1667, 0.3404], ["H", 0.8333, 0.5, 0.3404], ["H", 0.0, 0.8333, 0.3404], ["H", 1.0, 0.3333, 0.3404], ["Ga", 0.999, 0.4963, 0.0082], ["Ga", 0.1548, 0.8313, 0.9978], ["Ga", 0.0002, 0.0046, 0.9988], ["Ga", 0.1679, 0.3341, 0.003], ["Ga", 0.334, 0.6645, 0.9969], ["Ga", 0.329, 0.1637, 0.001], ["Ga", 0.4973, 0.4982, 0.0029], ["Ga", 0.6742, 0.8293, 0.9958], ["Ga", 0.4881, 0.9921, 0.9962], ["Ga", 0.6641, 0.3246, 0.0013], ["Ga", 0.8305, 0.6571, 0.0017], ["Ga", 0.8261, 0.1613, 0.9976], ["N", 0.1665, 0.6675, 0.012], ["N", 0.3259, 0.9931, 0.0135], ["N", 0.1644, 0.1658, 0.0146], ["N", 0.333, 0.5031, 0.015], ["N", 0.5035, 0.8309, 0.0102], ["N", 0.4993, 0.331, 0.0145], ["N", 0.6658, 0.6635, 0.0136], ["N", 0.8306, 0.9986, 0.0125], ["N", 0.6578, 0.1553, 0.0128], ["N", 0.8295, 0.4907, 0.0154], ["N", 0.993, 0.8328, 0.0141], ["N", 0.9949, 0.3271, 0.0143], ["Ga", 0.1696, 0.6698, 0.0552], ["Ga", 0.3332, 0.999, 0.0547], ["Ga", 0.1661, 0.1653, 0.0557], ["Ga", 0.3337, 0.5014, 0.0559], ["Ga", 0.5018, 0.8339, 0.0532], ["Ga", 0.4997, 0.3326, 0.0557], ["Ga", 0.6669, 0.6678, 0.0552], ["Ga", 0.8327, 0.9991, 0.0541], ["Ga", 0.6651, 0.1638, 0.0545], ["Ga", 0.8311, 0.499, 0.0569], ["Ga", 0.0, 0.8344, 0.055], ["Ga", 0.9986, 0.33, 0.0563], ["N", 0.0, 0.5, 0.0688], ["N", 0.1667, 0.8333, 0.0688], ["N", 0.0, 0.0, 0.0688], ["N", 0.1667, 0.3333, 0.0688], ["N", 0.3333, 0.6667, 0.0688], ["N", 0.3333, 0.1667, 0.0688], ["N", 0.5, 0.5, 0.0688], ["N", 0.6667, 0.8333, 0.0688], ["N", 0.5, 0.0, 0.0688], ["N", 0.6667, 0.3333, 0.0688], ["N", 0.8333, 0.6667, 0.0688], ["N", 0.8333, 0.1667, 0.0688], ["Ga", 0.0, 0.5, 0.1105], ["Ga", 0.1667, 0.8333, 0.1105], ["Ga", 0.0, 0.0, 0.1105], ["Ga", 0.1667, 0.3333, 0.1105], ["Ga", 0.3333, 0.6667, 0.1105], ["Ga", 0.3333, 0.1667, 0.1105], ["Ga", 0.5, 0.5, 0.1105], ["Ga", 0.6667, 0.8333, 0.1105], ["Ga", 0.5, 0.0, 0.1105], ["Ga", 0.6667, 0.3333, 0.1105], ["Ga", 0.8333, 0.6667, 0.1105], ["Ga", 0.8333, 0.1667, 0.1105], ["N", 0.1667, 0.6667, 0.1241], ["N", 0.3333, 1.0, 0.1241], ["N", 0.1667, 0.1667, 0.1241], ["N", 0.3333, 0.5, 0.1241], ["N", 0.5, 0.8333, 0.1241], ["N", 0.5, 0.3333, 0.1241], ["N", 0.6667, 0.6667, 0.1241], ["N", 0.8333, 1.0, 0.1241], ["N", 0.6667, 0.1667, 0.1241], ["N", 0.8333, 0.5, 0.1241], ["N", 0.0, 0.8333, 0.1241], ["N", 1.0, 0.3333, 0.1241], ["Ga", 0.1667, 0.6667, 0.1657], ["Ga", 0.3333, 1.0, 0.1657], ["Ga", 0.1667, 0.1667, 0.1657], ["Ga", 0.3333, 0.5, 0.1657], ["Ga", 0.5, 0.8333, 0.1657], ["Ga", 0.5, 0.3333, 0.1657], ["Ga", 0.6667, 0.6667, 0.1657], ["Ga", 0.8333, 1.0, 0.1657], ["Ga", 0.6667, 0.1667, 0.1657], ["Ga", 0.8333, 0.5, 0.1657], ["Ga", 0.0, 0.8333, 0.1657], ["Ga", 1.0, 0.3333, 0.1657], ["N", 0.0, 0.5, 0.1793], ["N", 0.1667, 0.8333, 0.1793], ["N", 0.0, 0.0, 0.1793], ["N", 0.1667, 0.3333, 0.1793], ["N", 0.3333, 0.6667, 0.1793], ["N", 0.3333, 0.1667, 0.1793], ["N", 0.5, 0.5, 0.1793], ["N", 0.6667, 0.8333, 0.1793], ["N", 0.5, 0.0, 0.1793], ["N", 0.6667, 0.3333, 0.1793], ["N", 0.8333, 0.6667, 0.1793], ["N", 0.8333, 0.1667, 0.1793], ["Ga", 0.0, 0.5, 0.2209], ["Ga", 0.1667, 0.8333, 0.2209], ["Ga", 0.0, 0.0, 0.2209], ["Ga", 0.1667, 0.3333, 0.2209], ["Ga", 0.3333, 0.6667, 0.2209], ["Ga", 0.3333, 0.1667, 0.2209], ["Ga", 0.5, 0.5, 0.2209], ["Ga", 0.6667, 0.8333, 0.2209], ["Ga", 0.5, 0.0, 0.2209], ["Ga", 0.6667, 0.3333, 0.2209], ["Ga", 0.8333, 0.6667, 0.2209], ["Ga", 0.8333, 0.1667, 0.2209], ["N", 0.1667, 0.6667, 0.2345], ["N", 0.3333, 1.0, 0.2345], ["N", 0.1667, 0.1667, 0.2345], ["N", 0.3333, 0.5, 0.2345], ["N", 0.5, 0.8333, 0.2345], ["N", 0.5, 0.3333, 0.2345], ["N", 0.6667, 0.6667, 0.2345], ["N", 0.8333, 1.0, 0.2345], ["N", 0.6667, 0.1667, 0.2345], ["N", 0.8333, 0.5, 0.2345], ["N", 0.0, 0.8333, 0.2345], ["N", 1.0, 0.3333, 0.2345], ["H", 0.3333, 1.0, 0.2562], ["H", 0.1667, 0.1667, 0.2562], ["H", 0.3333, 0.5, 0.2562], ["H", 0.5, 0.8333, 0.2562], ["H", 0.6667, 0.6667, 0.2562], ["H", 0.6667, 0.1667, 0.2562], ["H", 0.8333, 0.5, 0.2562], ["H", 0.0, 0.8333, 0.2562], ["H", 1.0, 0.3333, 0.2562], ["O", 0.6676, 0.352, 0.636], ["Ti", 0.75, 0.6239, 0.711], ["O", 0.7098, 0.7475, 0.7947], ["Ca", 0.5013, 0.3296, 0.6645], ["N", 0.8642, 0.7572, 0.9121], ["N", 0.5822, 0.8959, 0.9148], ["Ti", 0.5313, 0.6622, 0.6575], ["Ca", 0.0125, 0.2065, 0.9357], ["N", 0.0536, 0.1616, 0.7285], ["Ti", 0.0011, 0.1869, 0.6574], ["Ti", 0.7028, 0.9785, 0.7418], ["N", 0.4378, 0.9703, 0.9558], ["Ca", 0.6709, 0.5269, 0.8896], ["Ca", 0.3477, 0.821, 0.7632], ["N", 0.3328, 0.6482, 0.9562], ["Ti", 0.0591, 0.6021, 0.7178], ["O", 0.8298, 0.6072, 0.7896], ["Ca", 0.0401, 0.6369, 0.9286], ["Ti", 0.3662, 0.3358, 0.8274], ["Ti", 0.6417, 0.1437, 0.7808], ["N", 0.0608, 0.9174, 0.689], ["O", 0.139, 0.4967, 0.7166], ["O", 0.8715, 0.0049, 0.6841], ["Ca", 0.0069, 0.5139, 0.8005], ["O", 0.5526, 0.3765, 0.8137], ["Ca", 0.2083, 0.5202, 0.8767], ["O", 0.7845, 0.1613, 0.8834], ["N", 0.8095, 0.1754, 0.7454], ["O", 0.3347, 0.1694, 0.6333], ["Ti", 0.9139, 0.8137, 0.9484], ["O", 0.9057, 0.7635, 0.7326], ["Ti", 0.2983, 0.4546, 0.7754], ["O", 0.8506, 0.6356, 0.9639], ["Ca", 0.215, 0.9233, 0.8118], ["O", 0.4575, 0.0744, 0.7937], ["O", 0.4408, 0.5237, 0.8051], ["O", 0.8937, 0.5506, 0.6956], ["O", 0.6947, 0.2278, 0.6947], ["O", 0.0108, 0.911, 0.7914], ["O", 0.0225, 0.52, 0.6361], ["O", 0.0915, 0.3665, 0.7707], ["O", 0.4161, 0.5915, 0.6891], ["O", 0.5918, 0.9165, 0.8409], ["O", 0.5354, 0.6175, 0.9112], ["O", 0.2456, 0.2584, 0.7965], ["Ti", 0.206, 0.9253, 0.7115], ["Ti", 0.9571, 0.9705, 0.7151], ["Ca", 0.5221, 0.7626, 0.8061], ["N", 0.3818, 0.6316, 0.7588], ["Ti", 0.4051, 0.8131, 0.9321], ["O", 0.9988, 0.0117, 0.9593], ["Ti", 0.6721, 0.5725, 0.8113], ["O", 0.9209, 0.4514, 0.7416], ["Ca", 0.5688, 0.2014, 0.8415], ["O", 0.4968, 0.5128, 0.6364], ["N", 0.6704, 0.8372, 0.6389], ["O", 0.0197, 0.4289, 0.8455], ["O", 0.3491, 0.1817, 0.846], ["O", 0.4904, 0.9799, 0.6377], ["O", 0.5135, 0.3267, 0.9119], ["O", 0.6251, 0.2674, 0.755], ["Ca", 0.6608, 0.0255, 0.6715], ["Ti", 0.5026, 0.3273, 0.9493], ["O", 0.652, 0.3146, 0.9619], ["O", 0.7304, 0.6316, 0.8459], ["Ti", 0.8851, 0.3545, 0.8729], ["O", 0.1858, 0.7161, 0.683], ["N", 0.7073, 0.6953, 0.6796], ["O", 0.8616, 0.7366, 0.6313], ["O", 0.3223, 0.4084, 0.8566], ["Ca", 0.3084, 0.2461, 0.8895], ["O", 0.6361, 0.6437, 0.7374], ["Ti", 0.8268, 0.8465, 0.6556], ["O", 0.6334, 0.428, 0.71], ["Ti", 0.3201, 0.8516, 0.6553], ["N", 0.3369, 0.1727, 0.9608], ["N", 0.3558, 0.3928, 0.7421], ["O", 0.7479, 0.2342, 0.8088], ["Ti", 0.9957, 0.3108, 0.735], ["N", 0.2591, 0.0767, 0.7356], ["O", 0.726, 0.8095, 0.958], ["Ca", 0.8392, 0.3574, 0.6595], ["N", 0.2623, 0.7674, 0.9045], ["O", 0.2091, 0.725, 0.7994], ["O", 0.4777, 0.4756, 0.9629], ["O", 0.4782, 0.0241, 0.876], ["O", 0.2463, 0.0264, 0.9069], ["Ti", 0.278, 0.9951, 0.9445], ["O", 0.163, 0.7713, 0.7361], ["Ca", 0.0211, 0.1215, 0.7802], ["Ti", 0.2411, 0.2223, 0.7198], ["Ti", 0.2882, 0.9199, 0.882], ["O", 0.7462, 0.3902, 0.8685], ["O", 0.5887, 0.9061, 0.7126], ["O", 0.7595, 0.8892, 0.8813], ["Ti", 0.734, 0.3428, 0.7236], ["O", 0.3614, 0.6931, 0.6393], ["O", 0.1458, 0.8663, 0.8563], ["Ti", 0.6761, 0.7894, 0.9169], ["O", 0.1428, 0.3214, 0.6363], ["O", 0.1785, 0.357, 0.9647], ["O", 0.3332, 0.9995, 0.6805], ["O", 0.8473, 0.1663, 0.6371], ["N", 0.1914, 0.8738, 0.635], ["O", 0.2329, 0.3868, 0.9119], ["Ti", 0.8628, 0.779, 0.7727], ["O", 0.0238, 0.0246, 0.6377], ["O", 0.8419, 0.9327, 0.7502], ["N", 0.1199, 0.8391, 0.9583], ["O", 0.252, 0.2098, 0.681], ["O", 0.9924, 0.4409, 0.904], ["O", 0.9909, 0.2914, 0.6849], ["Ca", 0.427, 0.243, 0.7705], ["Ti", 0.3291, 0.4858, 0.9431], ["Ca", 0.9176, 0.8312, 0.8647], ["O", 0.8298, 0.1763, 0.9593], ["Ca", 0.6572, 0.1428, 0.9306], ["O", 0.5938, 0.9481, 0.7734], ["Ti", 0.6481, 0.9734, 0.8755], ["Ca", 0.9969, 0.6875, 0.6575], ["Ti", 0.1989, 0.0383, 0.656], ["Ti", 0.4545, 0.5849, 0.7286], ["Ca", 0.1939, 0.5117, 0.6674]]}, "structure_after_r2scan": {"lattice_angstrom": [[9.567, 5.524, 0.0], [-9.567, 5.524, 0.0], [0.0, 0.0, 47.024]], "sites_fractional": [["Ga", 0.0075, 0.5054, 0.5982], ["Ga", 0.1741, 0.8406, 0.5944], ["Ga", 0.0055, 0.0023, 0.5959], ["Ga", 0.1697, 0.3368, 0.5963], ["Ga", 0.34, 0.6717, 0.5989], ["Ga", 0.339, 0.1701, 0.5944], ["Ga", 0.5029, 0.5009, 0.5962], ["Ga", 0.6672, 0.8326, 0.598], ["Ga", 0.5062, 0.0036, 0.5975], ["Ga", 0.6722, 0.3382, 0.598], ["Ga", 0.8377, 0.6724, 0.5948], ["Ga", 0.8396, 0.1679, 0.5975], ["N", 0.1741, 0.6708, 0.5835], ["N", 0.3432, 0.0059, 0.5817], ["N", 0.17, 0.1704, 0.5826], ["N", 0.3358, 0.5039, 0.5838], ["N", 0.504, 0.8358, 0.5834], ["N", 0.5057, 0.3375, 0.5827], ["N", 0.6681, 0.6681, 0.5827], ["N", 0.8362, 0.9995, 0.5839], ["N", 0.6733, 0.1694, 0.5841], ["N", 0.8401, 0.5051, 0.5835], ["N", 0.0065, 0.8391, 0.5816], ["N", 0.0025, 0.3362, 0.5834], ["Ga", 0.1678, 0.6665, 0.5419], ["Ga", 0.3353, 0.0008, 0.5409], ["Ga", 0.1668, 0.1672, 0.5412], ["Ga", 0.3335, 0.5011, 0.5419], ["Ga", 0.5002, 0.8335, 0.542], ["Ga", 0.5015, 0.3344, 0.5414], ["Ga", 0.6666, 0.6672, 0.5414], ["Ga", 0.8332, 0.9997, 0.5419], ["Ga", 0.6673, 0.1669, 0.5422], ["Ga", 0.8344, 0.5003, 0.542], ["Ga", 0.0009, 0.8343, 0.5407], ["Ga", 0.9998, 0.3338, 0.5418], ["N", 0.0, 0.5, 0.5278], ["N", 0.1667, 0.8333, 0.5278], ["N", 0.0, 0.0, 0.5278], ["N", 0.1667, 0.3333, 0.5278], ["N", 0.3333, 0.6667, 0.5278], ["N", 0.3333, 0.1667, 0.5278], ["N", 0.5, 0.5, 0.5278], ["N", 0.6667, 0.8333, 0.5278], ["N", 0.5, 0.0, 0.5278], ["N", 0.6667, 0.3333, 0.5278], ["N", 0.8333, 0.6667, 0.5278], ["N", 0.8333, 0.1667, 0.5278], ["Ga", 0.0, 0.5, 0.4862], ["Ga", 0.1667, 0.8333, 0.4862], ["Ga", 0.0, 0.0, 0.4862], ["Ga", 0.1667, 0.3333, 0.4862], ["Ga", 0.3333, 0.6667, 0.4862], ["Ga", 0.3333, 0.1667, 0.4862], ["Ga", 0.5, 0.5, 0.4862], ["Ga", 0.6667, 0.8333, 0.4862], ["Ga", 0.5, 0.0, 0.4862], ["Ga", 0.6667, 0.3333, 0.4862], ["Ga", 0.8333, 0.6667, 0.4862], ["Ga", 0.8333, 0.1667, 0.4862], ["N", 0.1667, 0.6667, 0.4726], ["N", 0.3333, 1.0, 0.4726], ["N", 0.1667, 0.1667, 0.4726], ["N", 0.3333, 0.5, 0.4726], ["N", 0.5, 0.8333, 0.4726], ["N", 0.5, 0.3333, 0.4726], ["N", 0.6667, 0.6667, 0.4726], ["N", 0.8333, 1.0, 0.4726], ["N", 0.6667, 0.1667, 0.4726], ["N", 0.8333, 0.5, 0.4726], ["N", 0.0, 0.8333, 0.4726], ["N", 1.0, 0.3333, 0.4726], ["Ga", 0.1667, 0.6667, 0.431], ["Ga", 0.3333, 1.0, 0.431], ["Ga", 0.1667, 0.1667, 0.431], ["Ga", 0.3333, 0.5, 0.431], ["Ga", 0.5, 0.8333, 0.431], ["Ga", 0.5, 0.3333, 0.431], ["Ga", 0.6667, 0.6667, 0.431], ["Ga", 0.8333, 1.0, 0.431], ["Ga", 0.6667, 0.1667, 0.431], ["Ga", 0.8333, 0.5, 0.431], ["Ga", 0.0, 0.8333, 0.431], ["Ga", 1.0, 0.3333, 0.431], ["N", 0.0, 0.5, 0.4174], ["N", 0.1667, 0.8333, 0.4174], ["N", 0.0, 0.0, 0.4174], ["N", 0.1667, 0.3333, 0.4174], ["N", 0.3333, 0.6667, 0.4174], ["N", 0.3333, 0.1667, 0.4174], ["N", 0.5, 0.5, 0.4174], ["N", 0.6667, 0.8333, 0.4174], ["N", 0.5, 0.0, 0.4174], ["N", 0.6667, 0.3333, 0.4174], ["N", 0.8333, 0.6667, 0.4174], ["N", 0.8333, 0.1667, 0.4174], ["Ga", 0.0, 0.5, 0.3757], ["Ga", 0.1667, 0.8333, 0.3757], ["Ga", 0.0, 0.0, 0.3757], ["Ga", 0.1667, 0.3333, 0.3757], ["Ga", 0.3333, 0.6667, 0.3757], ["Ga", 0.3333, 0.1667, 0.3757], ["Ga", 0.5, 0.5, 0.3757], ["Ga", 0.6667, 0.8333, 0.3757], ["Ga", 0.5, 0.0, 0.3757], ["Ga", 0.6667, 0.3333, 0.3757], ["Ga", 0.8333, 0.6667, 0.3757], ["Ga", 0.8333, 0.1667, 0.3757], ["N", 0.1667, 0.6667, 0.3621], ["N", 0.3333, 1.0, 0.3621], ["N", 0.1667, 0.1667, 0.3621], ["N", 0.3333, 0.5, 0.3621], ["N", 0.5, 0.8333, 0.3621], ["N", 0.5, 0.3333, 0.3621], ["N", 0.6667, 0.6667, 0.3621], ["N", 0.8333, 1.0, 0.3621], ["N", 0.6667, 0.1667, 0.3621], ["N", 0.8333, 0.5, 0.3621], ["N", 0.0, 0.8333, 0.3621], ["N", 1.0, 0.3333, 0.3621], ["H", 0.3333, 1.0, 0.3404], ["H", 0.1667, 0.1667, 0.3404], ["H", 0.3333, 0.5, 0.3404], ["H", 0.5, 0.8333, 0.3404], ["H", 0.6667, 0.6667, 0.3404], ["H", 0.6667, 0.1667, 0.3404], ["H", 0.8333, 0.5, 0.3404], ["H", 0.0, 0.8333, 0.3404], ["H", 1.0, 0.3333, 0.3404], ["Ga", 0.9989, 0.4966, 0.0077], ["Ga", 0.1535, 0.8338, 0.9981], ["Ga", 0.9992, 0.0052, 0.9994], ["Ga", 0.1707, 0.336, 0.0022], ["Ga", 0.3334, 0.6651, 0.9973], ["Ga", 0.3271, 0.1623, 0.0001], ["Ga", 0.4968, 0.4983, 0.0023], ["Ga", 0.6718, 0.8308, 0.9965], ["Ga", 0.4855, 0.9923, 0.9964], ["Ga", 0.663, 0.325, 0.0004], ["Ga", 0.8298, 0.6576, 0.0018], ["Ga", 0.8266, 0.1625, 0.9977], ["N", 0.1656, 0.6685, 0.0122], ["N", 0.3248, 0.9941, 0.0138], ["N", 0.1647, 0.1668, 0.0145], ["N", 0.334, 0.5043, 0.0151], ["N", 0.5021, 0.8322, 0.0107], ["N", 0.4984, 0.3307, 0.014], ["N", 0.6649, 0.6642, 0.0135], ["N", 0.8295, 0.9993, 0.0128], ["N", 0.6579, 0.1568, 0.0126], ["N", 0.8289, 0.4906, 0.0149], ["N", 0.9908, 0.8328, 0.0145], ["N", 0.9969, 0.3284, 0.0139], ["Ga", 0.1695, 0.6699, 0.0551], ["Ga", 0.333, 0.9994, 0.0547], ["Ga", 0.1664, 0.1657, 0.0555], ["Ga", 0.3338, 0.5015, 0.0558], ["Ga", 0.5015, 0.8342, 0.0533], ["Ga", 0.4994, 0.3324, 0.0553], ["Ga", 0.6664, 0.6677, 0.055], ["Ga", 0.8324, 0.9994, 0.0542], ["Ga", 0.6649, 0.164, 0.0542], ["Ga", 0.8309, 0.4988, 0.0565], ["Ga", 0.9996, 0.8344, 0.0552], ["Ga", 0.999, 0.3301, 0.0559], ["N", 0.0, 0.5, 0.0688], ["N", 0.1667, 0.8333, 0.0688], ["N", 0.0, 0.0, 0.0688], ["N", 0.1667, 0.3333, 0.0688], ["N", 0.3333, 0.6667, 0.0688], ["N", 0.3333, 0.1667, 0.0688], ["N", 0.5, 0.5, 0.0688], ["N", 0.6667, 0.8333, 0.0688], ["N", 0.5, 0.0, 0.0688], ["N", 0.6667, 0.3333, 0.0688], ["N", 0.8333, 0.6667, 0.0688], ["N", 0.8333, 0.1667, 0.0688], ["Ga", 0.0, 0.5, 0.1105], ["Ga", 0.1667, 0.8333, 0.1105], ["Ga", 0.0, 0.0, 0.1105], ["Ga", 0.1667, 0.3333, 0.1105], ["Ga", 0.3333, 0.6667, 0.1105], ["Ga", 0.3333, 0.1667, 0.1105], ["Ga", 0.5, 0.5, 0.1105], ["Ga", 0.6667, 0.8333, 0.1105], ["Ga", 0.5, 0.0, 0.1105], ["Ga", 0.6667, 0.3333, 0.1105], ["Ga", 0.8333, 0.6667, 0.1105], ["Ga", 0.8333, 0.1667, 0.1105], ["N", 0.1667, 0.6667, 0.1241], ["N", 0.3333, 1.0, 0.1241], ["N", 0.1667, 0.1667, 0.1241], ["N", 0.3333, 0.5, 0.1241], ["N", 0.5, 0.8333, 0.1241], ["N", 0.5, 0.3333, 0.1241], ["N", 0.6667, 0.6667, 0.1241], ["N", 0.8333, 1.0, 0.1241], ["N", 0.6667, 0.1667, 0.1241], ["N", 0.8333, 0.5, 0.1241], ["N", 0.0, 0.8333, 0.1241], ["N", 1.0, 0.3333, 0.1241], ["Ga", 0.1667, 0.6667, 0.1657], ["Ga", 0.3333, 1.0, 0.1657], ["Ga", 0.1667, 0.1667, 0.1657], ["Ga", 0.3333, 0.5, 0.1657], ["Ga", 0.5, 0.8333, 0.1657], ["Ga", 0.5, 0.3333, 0.1657], ["Ga", 0.6667, 0.6667, 0.1657], ["Ga", 0.8333, 1.0, 0.1657], ["Ga", 0.6667, 0.1667, 0.1657], ["Ga", 0.8333, 0.5, 0.1657], ["Ga", 0.0, 0.8333, 0.1657], ["Ga", 1.0, 0.3333, 0.1657], ["N", 0.0, 0.5, 0.1793], ["N", 0.1667, 0.8333, 0.1793], ["N", 0.0, 0.0, 0.1793], ["N", 0.1667, 0.3333, 0.1793], ["N", 0.3333, 0.6667, 0.1793], ["N", 0.3333, 0.1667, 0.1793], ["N", 0.5, 0.5, 0.1793], ["N", 0.6667, 0.8333, 0.1793], ["N", 0.5, 0.0, 0.1793], ["N", 0.6667, 0.3333, 0.1793], ["N", 0.8333, 0.6667, 0.1793], ["N", 0.8333, 0.1667, 0.1793], ["Ga", 0.0, 0.5, 0.2209], ["Ga", 0.1667, 0.8333, 0.2209], ["Ga", 0.0, 0.0, 0.2209], ["Ga", 0.1667, 0.3333, 0.2209], ["Ga", 0.3333, 0.6667, 0.2209], ["Ga", 0.3333, 0.1667, 0.2209], ["Ga", 0.5, 0.5, 0.2209], ["Ga", 0.6667, 0.8333, 0.2209], ["Ga", 0.5, 0.0, 0.2209], ["Ga", 0.6667, 0.3333, 0.2209], ["Ga", 0.8333, 0.6667, 0.2209], ["Ga", 0.8333, 0.1667, 0.2209], ["N", 0.1667, 0.6667, 0.2345], ["N", 0.3333, 1.0, 0.2345], ["N", 0.1667, 0.1667, 0.2345], ["N", 0.3333, 0.5, 0.2345], ["N", 0.5, 0.8333, 0.2345], ["N", 0.5, 0.3333, 0.2345], ["N", 0.6667, 0.6667, 0.2345], ["N", 0.8333, 1.0, 0.2345], ["N", 0.6667, 0.1667, 0.2345], ["N", 0.8333, 0.5, 0.2345], ["N", 0.0, 0.8333, 0.2345], ["N", 1.0, 0.3333, 0.2345], ["H", 0.3333, 1.0, 0.2562], ["H", 0.1667, 0.1667, 0.2562], ["H", 0.3333, 0.5, 0.2562], ["H", 0.5, 0.8333, 0.2562], ["H", 0.6667, 0.6667, 0.2562], ["H", 0.6667, 0.1667, 0.2562], ["H", 0.8333, 0.5, 0.2562], ["H", 0.0, 0.8333, 0.2562], ["H", 1.0, 0.3333, 0.2562], ["O", 0.6751, 0.3392, 0.6361], ["Ti", 0.7236, 0.5812, 0.7109], ["O", 0.6665, 0.6881, 0.796], ["Ca", 0.5096, 0.2592, 0.6678], ["N", 0.858, 0.7636, 0.913], ["N", 0.5667, 0.8973, 0.914], ["Ti", 0.5153, 0.6421, 0.6581], ["Ca", 0.0203, 0.2094, 0.9375], ["N", 0.0312, 0.1167, 0.73], ["Ti", 0.0263, 0.1841, 0.6565], ["Ti", 0.6758, 0.9575, 0.7402], ["N", 0.4329, 0.9718, 0.9565], ["Ca", 0.6693, 0.5333, 0.8924], ["Ca", 0.3125, 0.7694, 0.7581], ["N", 0.3331, 0.6526, 0.9568], ["Ti", 0.9897, 0.5733, 0.7251], ["O", 0.8278, 0.5897, 0.7936], ["Ca", 0.0183, 0.6405, 0.9284], ["Ti", 0.3115, 0.312, 0.8275], ["Ti", 0.5746, 0.0873, 0.7859], ["N", 0.0532, 0.8963, 0.6899], ["O", 0.0752, 0.4751, 0.7181], ["O", 0.8587, 0.9761, 0.6843], ["Ca", 0.9695, 0.4753, 0.7973], ["O", 0.5151, 0.3846, 0.8152], ["Ca", 0.1665, 0.495, 0.8727], ["O", 0.7437, 0.1595, 0.8803], ["N", 0.7961, 0.1574, 0.7372], ["O", 0.3311, 0.1652, 0.6334], ["Ti", 0.9009, 0.8174, 0.9491], ["O", 0.8794, 0.7208, 0.7332], ["Ti", 0.2519, 0.4201, 0.7738], ["O", 0.844, 0.6376, 0.9637], ["Ca", 0.1658, 0.8687, 0.8085], ["O", 0.4066, 0.0471, 0.7994], ["O", 0.3343, 0.4869, 0.8085], ["O", 0.8789, 0.54, 0.6937], ["O", 0.6716, 0.2034, 0.6914], ["O", 0.9687, 0.8779, 0.789], ["O", 0.0235, 0.5156, 0.6372], ["O", 0.0552, 0.3336, 0.7681], ["O", 0.3976, 0.5642, 0.6899], ["O", 0.5591, 0.8719, 0.8415], ["O", 0.5249, 0.6176, 0.9126], ["O", 0.2119, 0.2219, 0.7947], ["Ti", 0.2037, 0.9026, 0.7088], ["Ti", 0.9307, 0.9307, 0.7149], ["Ca", 0.4842, 0.7201, 0.8054], ["N", 0.3618, 0.5961, 0.7562], ["Ti", 0.3941, 0.8173, 0.9333], ["O", 0.9931, 0.0152, 0.9602], ["Ti", 0.6813, 0.5561, 0.8177], ["O", 0.8486, 0.4375, 0.7468], ["Ca", 0.5345, 0.1987, 0.8428], ["O", 0.4892, 0.5046, 0.6356], ["N", 0.6617, 0.8186, 0.6389], ["O", 0.9792, 0.4092, 0.8428], ["O", 0.326, 0.1801, 0.8486], ["O", 0.5024, 0.9874, 0.6371], ["O", 0.5004, 0.3282, 0.9113], ["O", 0.5684, 0.1858, 0.7538], ["Ca", 0.6703, 0.0128, 0.67], ["Ti", 0.4944, 0.3227, 0.9488], ["O", 0.6471, 0.3124, 0.961], ["O", 0.7295, 0.6463, 0.8505], ["Ti", 0.8484, 0.3513, 0.8702], ["O", 0.2181, 0.7431, 0.6836], ["N", 0.6902, 0.6733, 0.6812], ["O", 0.8597, 0.7196, 0.6326], ["O", 0.2241, 0.3448, 0.8557], ["Ca", 0.2891, 0.249, 0.8906], ["O", 0.6166, 0.5937, 0.7401], ["Ti", 0.8104, 0.8206, 0.6565], ["O", 0.6118, 0.3857, 0.7107], ["Ti", 0.3281, 0.8575, 0.654], ["N", 0.3306, 0.1655, 0.9599], ["N", 0.3223, 0.353, 0.741], ["O", 0.698, 0.2002, 0.8098], ["Ti", 0.9836, 0.2692, 0.7292], ["N", 0.2687, 0.0601, 0.7326], ["O", 0.7171, 0.816, 0.9578], ["Ca", 0.8444, 0.347, 0.6611], ["N", 0.2458, 0.7974, 0.91], ["O", 0.1753, 0.6832, 0.7948], ["O", 0.4777, 0.4747, 0.9627], ["O", 0.4524, 0.0083, 0.8723], ["O", 0.2223, 0.0306, 0.9055], ["Ti", 0.2646, 0.9853, 0.942], ["O", 0.1323, 0.752, 0.7352], ["Ca", 0.988, 0.0886, 0.78], ["Ti", 0.2198, 0.1845, 0.7185], ["Ti", 0.2662, 0.9243, 0.881], ["O", 0.7167, 0.3965, 0.8631], ["O", 0.5699, 0.8883, 0.7105], ["O", 0.7509, 0.9, 0.8829], ["Ti", 0.6964, 0.2821, 0.7265], ["O", 0.3599, 0.6886, 0.6395], ["O", 0.1228, 0.8499, 0.8552], ["Ti", 0.6637, 0.7961, 0.9169], ["O", 0.1499, 0.3278, 0.636], ["O", 0.1904, 0.3613, 0.9641], ["O", 0.3353, 0.0103, 0.6776], ["O", 0.8612, 0.1615, 0.6376], ["N", 0.1899, 0.8672, 0.6343], ["O", 0.2256, 0.4046, 0.9114], ["Ti", 0.8219, 0.7372, 0.7716], ["O", 0.0192, 0.0144, 0.6371], ["O", 0.7986, 0.8916, 0.7488], ["N", 0.1114, 0.8442, 0.9594], ["O", 0.211, 0.1878, 0.6786], ["O", 0.9591, 0.4496, 0.9002], ["O", 0.0, 0.2734, 0.6862], ["Ca", 0.4019, 0.226, 0.771], ["Ti", 0.3378, 0.4995, 0.9413], ["Ca", 0.9118, 0.8445, 0.8669], ["O", 0.834, 0.182, 0.9593], ["Ca", 0.6578, 0.142, 0.9312], ["O", 0.5582, 0.916, 0.7723], ["Ti", 0.6194, 0.9628, 0.8737], ["Ca", 0.0046, 0.6852, 0.6587], ["Ti", 0.1934, 0.0296, 0.6548], ["Ti", 0.4366, 0.5412, 0.7284], ["Ca", 0.187, 0.5173, 0.6711]]}, "definitions": "The barrier for holes is the channel's valence edge less the insulator's, and that for electrons is the insulator's conduction edge less the channel's. By our own rule, the glass's valence edge passes over one filled level for every 20 anions, which in oxides usually puts it 0.2 to 0.7 eV under the highest, and with nitrogen can put it further. Its conduction edge passes over up to as many empty levels that are spread over fewer than ten atoms.", "run_times": ["r²SCAN and HSE06 on the channel's crystal (4 atoms): 11 s on 16 vCPUs (Intel Xeon).", "melt, quench and vibrations of the glass with PET-MAD, 6 runs (110 atoms): 2,108 to 2,234 s each on 4 vCPUs (AMD EPYC).", "r²SCAN relaxation of the glass in the DFT code, 6 runs (110 atoms): 172 to 1,082 s each on 16 vCPUs (AMD EPYC, Intel Xeon).", "levels of the glass in the DFT code, once with HSE06 and twice with dielectric-dependent PBE0, 6 runs (110 atoms): 370 to 773 s each on 16 vCPUs (AMD EPYC, Intel Xeon).", "melt and quench of the insulator on the channel with PET-MAD, 10 runs (291 atoms): 683 to 1,849 s each on 16 vCPUs (AMD EPYC, Intel Xeon).", "r²SCAN relaxation of the stack in the DFT code, 10 runs (381 atoms): 472 to 1,217 s each on 16 vCPUs (AMD EPYC, Intel Xeon)."]}